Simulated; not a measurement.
{"material": "amorphous Ti₁O₁.₇₁N₀.₁₉ on 4H-SiC", "family": "amorphous insulators on GaN and silicon carbide", "design": {"channel": "4H-SiC", "host": "Ti", "guest": null, "share": 0.3, "nitrogen": 0.1}, "what": "one periodic stack of amorphous Ti₁O₁.₇₁N₀.₁₉ and 4H-SiC(0001), with two interfaces", "formula": "Ti34C120H24N8O68Si120", "method": "Quenched from the melt with the learned potential PET-MAD, and partly relaxed in r²SCAN with the channel's inner planes held. The barriers use this stack's line-up, HSE06 edges for the channel, and dielectric-dependent PBE0 edges for the vibrating glass. The channel is two mirrored halves, whose backs are capped with hydrogen and face each other across a gap.", "check_against_measurements": {"summary": "Barriers for holes were compared with 18 photoemission values from three groups, mostly of simple oxides on GaN. A change of insulator within one group's values was 0.63 eV off, against 1.03 eV for predicting no change, but among the metal oxides alone it was hardly better than predicting no change. Barriers for electrons failed the same check (1.6 eV off, no better than no change), and oxynitrides, the interface's own dipole and the other properties are unchecked.", "properties": {"barrier for holes": {"bar": "missed, with an error in a change of 0.63 eV, where 0.5 was allowed and predicting no change gives 1.03", "least_change_taken_as_resolved": "0.65 eV"}}, "failed": {"barrier for electrons": "an error in a change of 1.63 eV, against a bar of 0.50 and 1.60 for predicting no change"}}, "known_limit": "Against 12 measured cases on GaN and SiC, ten of this method's conduction edges were within about 0.8 eV, as often high as low. MgO's was about 3 eV too low, and that of an oxide of Al and Ti 1.5 eV too high. So a change in the barrier for electrons between insulators was no better than predicting none.", "caveats": ["By our own rule, a cell is partly crystallised if its cations' strongest Bragg peak is over half a perfect crystal's. Glassy ones have 0.15 to 0.4 of it, and some lie between.", "The hybrid's gaps of these glasses can miss those of real films by about 2 eV either way. Silica's is 9.9 eV against a measured 8.9 (Afanas'ev and Stesmans, 2000), and MgO's barriers on GaN are 2.3 eV for holes and 0.1 for electrons, against a measured 1.2 and 2.8 (Supardan and colleagues, 2019)."], "quench_ps": 13.8, "partly_crystallised": false, "strongest_bragg_peak_of_the_cations": 0.322, "barriers_ev": {"electrons": -0.671, "holes": 1.446}, "r2scan_gap_at_one_k_point_ev": 0.907, "largest_force_left_ev_angstrom": 0.537, "structure_from_learned_potential": {"lattice_angstrom": [[9.228, 5.328, 0.0], [-9.228, 5.328, 0.0], [0.0, 0.0, 43.303]], "sites_fractional": [["Si", 0.9972, 0.4988, 0.633], ["Si", 0.1664, 0.8297, 0.6313], ["Si", 0.9957, 0.0017, 0.6326], ["Si", 0.1662, 0.3346, 0.6333], ["Si", 0.3266, 0.6613, 0.6326], ["Si", 0.3258, 0.1619, 0.631], ["Si", 0.4991, 0.504, 0.6332], ["Si", 0.665, 0.8312, 0.6324], ["Si", 0.496, 0.0009, 0.6332], ["Si", 0.6668, 0.3293, 0.6334], ["Si", 0.8295, 0.6631, 0.6337], ["Si", 0.8279, 0.1619, 0.633], ["C", 0.1624, 0.6628, 0.6172], ["C", 0.3313, 0.999, 0.6171], ["C", 0.163, 0.167, 0.6177], ["C", 0.3317, 0.4986, 0.6178], ["C", 0.4962, 0.832, 0.6199], ["C", 0.4981, 0.3321, 0.6204], ["C", 0.666, 0.6666, 0.6177], ["C", 0.8296, 0.9981, 0.6175], ["C", 0.6635, 0.1637, 0.618], ["C", 0.8309, 0.4974, 0.6183], ["C", 0.9981, 0.8332, 0.6196], ["C", 0.9966, 0.3309, 0.6193], ["Si", 0.1656, 0.6655, 0.5743], ["Si", 0.3333, 0.9999, 0.5742], ["Si", 0.1658, 0.1669, 0.5744], ["Si", 0.333, 0.4997, 0.5747], ["Si", 0.4993, 0.8332, 0.5753], ["Si", 0.5, 0.3334, 0.5754], ["Si", 0.6667, 0.6668, 0.5747], ["Si", 0.8327, 0.9997, 0.5745], ["Si", 0.6663, 0.1662, 0.5747], ["Si", 0.833, 0.4995, 0.5749], ["Si", 0.9993, 0.8332, 0.5753], ["Si", 0.9994, 0.3329, 0.5752], ["C", 0.1667, 0.5, 0.5603], ["C", 0.3333, 0.8333, 0.5603], ["C", 0.1667, 1.0, 0.5603], ["C", 0.3333, 0.3333, 0.5603], ["C", 0.5, 0.6667, 0.5603], ["C", 0.5, 0.1667, 0.5603], ["C", 0.6667, 0.5, 0.5603], ["C", 0.8333, 0.8333, 0.5603], ["C", 0.6667, 1.0, 0.5603], ["C", 0.8333, 0.3333, 0.5603], ["C", 0.0, 0.6667, 0.5603], ["C", 0.0, 0.1667, 0.5603], ["Si", 0.1667, 0.5, 0.5166], ["Si", 0.3333, 0.8333, 0.5166], ["Si", 0.1667, 1.0, 0.5166], ["Si", 0.3333, 0.3333, 0.5166], ["Si", 0.5, 0.6667, 0.5166], ["Si", 0.5, 0.1667, 0.5166], ["Si", 0.6667, 0.5, 0.5166], ["Si", 0.8333, 0.8333, 0.5166], ["Si", 0.6667, 1.0, 0.5166], ["Si", 0.8333, 0.3333, 0.5166], ["Si", 0.0, 0.6667, 0.5166], ["Si", 0.0, 0.1667, 0.5166], ["C", 0.1667, 0.6667, 0.502], ["C", 0.3333, 0.0, 0.502], ["C", 0.1667, 0.1667, 0.502], ["C", 0.3333, 0.5, 0.502], ["C", 0.5, 0.8333, 0.502], ["C", 0.5, 0.3333, 0.502], ["C", 0.6667, 0.6667, 0.502], ["C", 0.8333, 0.0, 0.502], ["C", 0.6667, 0.1667, 0.502], ["C", 0.8333, 0.5, 0.502], ["C", 0.0, 0.8333, 0.502], ["C", 0.0, 0.3333, 0.502], ["Si", 0.1667, 0.6667, 0.4584], ["Si", 0.3333, 0.0, 0.4584], ["Si", 0.1667, 0.1667, 0.4584], ["Si", 0.3333, 0.5, 0.4584], ["Si", 0.5, 0.8333, 0.4584], ["Si", 0.5, 0.3333, 0.4584], ["Si", 0.6667, 0.6667, 0.4584], ["Si", 0.8333, 0.0, 0.4584], ["Si", 0.6667, 0.1667, 0.4584], ["Si", 0.8333, 0.5, 0.4584], ["Si", 0.0, 0.8333, 0.4584], ["Si", 0.0, 0.3333, 0.4584], ["C", 1.0, 0.5, 0.444], ["C", 0.1667, 0.8333, 0.444], ["C", 0.0, 0.0, 0.444], ["C", 0.1667, 0.3333, 0.444], ["C", 0.3333, 0.6667, 0.444], ["C", 0.3333, 0.1667, 0.444], ["C", 0.5, 0.5, 0.444], ["C", 0.6667, 0.8333, 0.444], ["C", 0.5, 1.0, 0.444], ["C", 0.6667, 0.3333, 0.444], ["C", 0.8333, 0.6667, 0.444], ["C", 0.8333, 0.1667, 0.444], ["Si", 1.0, 0.5, 0.4003], ["Si", 0.1667, 0.8333, 0.4003], ["Si", 0.0, 0.0, 0.4003], ["Si", 0.1667, 0.3333, 0.4003], ["Si", 0.3333, 0.6667, 0.4003], ["Si", 0.3333, 0.1667, 0.4003], ["Si", 0.5, 0.5, 0.4003], ["Si", 0.6667, 0.8333, 0.4003], ["Si", 0.5, 1.0, 0.4003], ["Si", 0.6667, 0.3333, 0.4003], ["Si", 0.8333, 0.6667, 0.4003], ["Si", 0.8333, 0.1667, 0.4003], ["C", 0.1667, 0.6667, 0.3857], ["C", 0.3333, 0.0, 0.3857], ["C", 0.1667, 0.1667, 0.3857], ["C", 0.3333, 0.5, 0.3857], ["C", 0.5, 0.8333, 0.3857], ["C", 0.5, 0.3333, 0.3857], ["C", 0.6667, 0.6667, 0.3857], ["C", 0.8333, 0.0, 0.3857], ["C", 0.6667, 0.1667, 0.3857], ["C", 0.8333, 0.5, 0.3857], ["C", 0.0, 0.8333, 0.3857], ["C", 0.0, 0.3333, 0.3857], ["H", 0.1667, 0.6667, 0.361], ["H", 0.3333, 0.0, 0.361], ["H", 0.1667, 0.1667, 0.361], ["H", 0.3333, 0.5, 0.361], ["H", 0.5, 0.8333, 0.361], ["H", 0.5, 0.3333, 0.361], ["H", 0.6667, 0.6667, 0.361], ["H", 0.8333, 0.0, 0.361], ["H", 0.6667, 0.1667, 0.361], ["H", 0.8333, 0.5, 0.361], ["H", 0.0, 0.8333, 0.361], ["H", 0.0, 0.3333, 0.361], ["Si", 0.0033, 0.5027, 0.999], ["Si", 0.1638, 0.8304, 0.0005], ["Si", 0.0008, 0.0011, 0.0003], ["Si", 0.1691, 0.3369, 0.9997], ["Si", 0.3355, 0.6666, 0.0003], ["Si", 0.3339, 0.1681, 0.0001], ["Si", 0.5061, 0.5021, 0.9986], ["Si", 0.6698, 0.837, 0.0004], ["Si", 0.5012, 0.0008, 0.0], ["Si", 0.668, 0.3353, 0.9977], ["Si", 0.8358, 0.6692, 0.0002], ["Si", 0.8363, 0.1738, 0.9991], ["C", 0.1684, 0.6667, 0.0148], ["C", 0.3328, 0.9998, 0.0146], ["C", 0.1673, 0.1687, 0.0139], ["C", 0.3385, 0.5009, 0.0141], ["C", 0.502, 0.8345, 0.0141], ["C", 0.5021, 0.3345, 0.0136], ["C", 0.669, 0.6692, 0.0144], ["C", 0.8352, 0.005, 0.0142], ["C", 0.6673, 0.1691, 0.0137], ["C", 0.835, 0.5014, 0.0136], ["C", 0.0, 0.8344, 0.0151], ["C", 0.0027, 0.3368, 0.0146], ["Si", 0.1666, 0.6663, 0.0581], ["Si", 0.3332, 0.9999, 0.058], ["Si", 0.1667, 0.1671, 0.0579], ["Si", 0.3345, 0.5, 0.0578], ["Si", 0.5003, 0.8335, 0.058], ["Si", 0.5007, 0.3336, 0.0576], ["Si", 0.6668, 0.6668, 0.058], ["Si", 0.8337, 0.0012, 0.0579], ["Si", 0.6668, 0.1675, 0.0576], ["Si", 0.8336, 0.5, 0.0576], ["Si", 0.9998, 0.8333, 0.0583], ["Si", 0.0004, 0.3341, 0.0579], ["C", 0.1667, 0.5, 0.0726], ["C", 0.3333, 0.8333, 0.0726], ["C", 0.1667, 1.0, 0.0726], ["C", 0.3333, 0.3333, 0.0726], ["C", 0.5, 0.6667, 0.0726], ["C", 0.5, 0.1667, 0.0726], ["C", 0.6667, 0.5, 0.0726], ["C", 0.8333, 0.8333, 0.0726], ["C", 0.6667, 1.0, 0.0726], ["C", 0.8333, 0.3333, 0.0726], ["C", 0.0, 0.6667, 0.0726], ["C", 0.0, 0.1667, 0.0726], ["Si", 0.1667, 0.5, 0.1163], ["Si", 0.3333, 0.8333, 0.1163], ["Si", 0.1667, 1.0, 0.1163], ["Si", 0.3333, 0.3333, 0.1163], ["Si", 0.5, 0.6667, 0.1163], ["Si", 0.5, 0.1667, 0.1163], ["Si", 0.6667, 0.5, 0.1163], ["Si", 0.8333, 0.8333, 0.1163], ["Si", 0.6667, 1.0, 0.1163], ["Si", 0.8333, 0.3333, 0.1163], ["Si", 0.0, 0.6667, 0.1163], ["Si", 0.0, 0.1667, 0.1163], ["C", 0.1667, 0.6667, 0.1309], ["C", 0.3333, 0.0, 0.1309], ["C", 0.1667, 0.1667, 0.1309], ["C", 0.3333, 0.5, 0.1309], ["C", 0.5, 0.8333, 0.1309], ["C", 0.5, 0.3333, 0.1309], ["C", 0.6667, 0.6667, 0.1309], ["C", 0.8333, 0.0, 0.1309], ["C", 0.6667, 0.1667, 0.1309], ["C", 0.8333, 0.5, 0.1309], ["C", 0.0, 0.8333, 0.1309], ["C", 0.0, 0.3333, 0.1309], ["Si", 0.1667, 0.6667, 0.1744], ["Si", 0.3333, 0.0, 0.1744], ["Si", 0.1667, 0.1667, 0.1744], ["Si", 0.3333, 0.5, 0.1744], ["Si", 0.5, 0.8333, 0.1744], ["Si", 0.5, 0.3333, 0.1744], ["Si", 0.6667, 0.6667, 0.1744], ["Si", 0.8333, 0.0, 0.1744], ["Si", 0.6667, 0.1667, 0.1744], ["Si", 0.8333, 0.5, 0.1744], ["Si", 0.0, 0.8333, 0.1744], ["Si", 0.0, 0.3333, 0.1744], ["C", 1.0, 0.5, 0.1888], ["C", 0.1667, 0.8333, 0.1888], ["C", 0.0, 0.0, 0.1888], ["C", 0.1667, 0.3333, 0.1888], ["C", 0.3333, 0.6667, 0.1888], ["C", 0.3333, 0.1667, 0.1888], ["C", 0.5, 0.5, 0.1888], ["C", 0.6667, 0.8333, 0.1888], ["C", 0.5, 1.0, 0.1888], ["C", 0.6667, 0.3333, 0.1888], ["C", 0.8333, 0.6667, 0.1888], ["C", 0.8333, 0.1667, 0.1888], ["Si", 1.0, 0.5, 0.2326], ["Si", 0.1667, 0.8333, 0.2326], ["Si", 0.0, 0.0, 0.2326], ["Si", 0.1667, 0.3333, 0.2326], ["Si", 0.3333, 0.6667, 0.2326], ["Si", 0.3333, 0.1667, 0.2326], ["Si", 0.5, 0.5, 0.2326], ["Si", 0.6667, 0.8333, 0.2326], ["Si", 0.5, 1.0, 0.2326], ["Si", 0.6667, 0.3333, 0.2326], ["Si", 0.8333, 0.6667, 0.2326], ["Si", 0.8333, 0.1667, 0.2326], ["C", 0.1667, 0.6667, 0.2471], ["C", 0.3333, 0.0, 0.2471], ["C", 0.1667, 0.1667, 0.2471], ["C", 0.3333, 0.5, 0.2471], ["C", 0.5, 0.8333, 0.2471], ["C", 0.5, 0.3333, 0.2471], ["C", 0.6667, 0.6667, 0.2471], ["C", 0.8333, 0.0, 0.2471], ["C", 0.6667, 0.1667, 0.2471], ["C", 0.8333, 0.5, 0.2471], ["C", 0.0, 0.8333, 0.2471], ["C", 0.0, 0.3333, 0.2471], ["H", 0.1667, 0.6667, 0.2719], ["H", 0.3333, 0.0, 0.2719], ["H", 0.1667, 0.1667, 0.2719], ["H", 0.3333, 0.5, 0.2719], ["H", 0.5, 0.8333, 0.2719], ["H", 0.5, 0.3333, 0.2719], ["H", 0.6667, 0.6667, 0.2719], ["H", 0.8333, 0.0, 0.2719], ["H", 0.6667, 0.1667, 0.2719], ["H", 0.8333, 0.5, 0.2719], ["H", 0.0, 0.8333, 0.2719], ["H", 0.0, 0.3333, 0.2719], ["O", 0.8226, 0.8321, 0.7166], ["Ti", 0.2562, 0.355, 0.8137], ["N", 0.148, 0.3558, 0.85], ["N", 0.6843, 0.355, 0.9576], ["O", 0.8915, 0.3072, 0.7819], ["O", 0.6772, 0.8336, 0.6705], ["Ti", 0.9836, 0.9268, 0.742], ["O", 0.9889, 0.099, 0.7283], ["O", 0.5854, 0.1463, 0.848], ["O", 0.5322, 0.4289, 0.8925], ["Ti", 0.0878, 0.0354, 0.8113], ["O", 0.4865, 0.0191, 0.671], ["N", 0.816, 0.6409, 0.6726], ["Ti", 0.3264, 0.3714, 0.8821], ["O", 0.8638, 0.978, 0.9036], ["O", 0.8554, 0.1345, 0.8511], ["O", 0.7274, 0.5393, 0.7717], ["O", 0.2502, 0.6049, 0.7302], ["O", 0.9977, 0.5005, 0.6715], ["Ti", 0.6154, 0.5139, 0.8533], ["Ti", 0.1588, 0.1848, 0.6951], ["O", 0.8858, 0.8555, 0.7778], ["Ti", 0.8319, 0.8602, 0.9395], ["Ti", 0.1353, 0.5218, 0.8718], ["Ti", 0.3558, 0.1764, 0.7568], ["O", 0.942, 0.567, 0.7322], ["O", 0.0174, 0.8331, 0.9001], ["Ti", 0.1226, 0.6984, 0.8125], ["O", 0.1927, 0.8326, 0.6684], ["N", 0.1574, 0.826, 0.9609], ["O", 0.5901, 0.904, 0.8291], ["O", 0.6841, 0.8432, 0.9623], ["O", 0.6839, 0.0215, 0.7203], ["Ti", 0.554, 0.5522, 0.7722], ["O", 0.0549, 0.8304, 0.8095], ["O", 0.1318, 0.5173, 0.806], ["O", 0.6569, 0.4858, 0.7155], ["O", 0.3277, 0.6523, 0.9628], ["Ti", 0.8048, 0.987, 0.6972], ["O", 0.1319, 0.6949, 0.8544], ["O", 0.0266, 0.367, 0.9077], ["O", 0.2689, 0.7672, 0.784], ["O", 0.3304, 0.1564, 0.9623], ["O", 0.6461, 0.7313, 0.8639], ["Ti", 0.8147, 0.4954, 0.6961], ["Ti", 0.6449, 0.0365, 0.8628], ["O", 0.2922, 0.9771, 0.8512], ["Ti", 0.6711, 0.5062, 0.9337], ["O", 0.9473, 0.4224, 0.853], ["Ti", 0.8376, 0.4481, 0.7618], ["Ti", 0.3254, 0.993, 0.9475], ["O", 0.8371, 0.6775, 0.9616], ["O", 0.9335, 0.5714, 0.7975], ["O", 0.1353, 0.9445, 0.7162], ["O", 0.4881, 0.9963, 0.9622], ["Ti", 0.9696, 0.3119, 0.8262], ["O", 0.0192, 0.3508, 0.7234], ["Ti", 0.1648, 0.0012, 0.8788], ["Ti", 0.4408, 0.1604, 0.827], ["N", 0.0113, 0.5076, 0.9586], ["Ti", 0.2647, 0.5999, 0.7726], ["O", 0.555, 0.6407, 0.7373], ["Ti", 0.2936, 0.9879, 0.6936], ["Ti", 0.1589, 0.5028, 0.6961], ["O", 0.8246, 0.6525, 0.8487], ["Ti", 0.0119, 0.2612, 0.7577], ["Ti", 0.0333, 0.6754, 0.9307], ["O", 0.7462, 0.6979, 0.9122], ["O", 0.8463, 0.5116, 0.914], ["O", 0.4193, 0.4735, 0.844], ["N", 0.1807, 0.6632, 0.9084], ["O", 0.5082, 0.5306, 0.6702], ["O", 0.3429, 0.6755, 0.8562], ["O", 0.2924, 0.1352, 0.6691], ["O", 0.6504, 0.652, 0.8103], ["O", 0.2989, 0.4928, 0.9039], ["Ti", 0.6297, 0.1489, 0.7052], ["O", 0.2047, 0.1788, 0.8932], ["O", 0.2982, 0.2489, 0.7229], ["Ti", 0.8357, 0.3417, 0.9357], ["O", 0.2972, 0.9735, 0.9063], ["O", 0.0309, 0.1712, 0.8014], ["N", 0.1731, 0.3405, 0.6733], ["O", 0.8061, 0.1382, 0.6706], ["O", 0.7328, 0.3011, 0.73], ["Ti", 0.1908, 0.5076, 0.9389], ["N", 0.2638, 0.1857, 0.8265], ["O", 0.5343, 0.5059, 0.9608], ["O", 0.4463, 0.1209, 0.7879], ["O", 0.581, 0.3644, 0.8305], ["O", 0.1967, 0.3818, 0.7697], ["O", 0.2993, 0.6384, 0.6694], ["O", 0.9979, 0.9607, 0.8518], ["O", 0.4166, 0.6025, 0.7941], ["O", 0.6834, 0.3181, 0.6712], ["O", 0.1672, 0.0548, 0.7692], ["Ti", 0.3104, 0.8241, 0.8797], ["O", 0.5008, 0.9094, 0.8882], ["Ti", 0.8478, 0.6905, 0.8033], ["Ti", 0.5111, 0.7158, 0.8347], ["Ti", 0.8431, 0.8037, 0.8758], ["O", 0.172, 0.3531, 0.9622], ["O", 0.9882, 0.987, 0.9626], ["O", 0.991, 0.0251, 0.6701], ["O", 0.4242, 0.3563, 0.7757], ["Ti", 0.925, 0.1759, 0.8917], ["Ti", 0.6484, 0.6359, 0.6996], ["O", 0.8398, 0.1999, 0.9618], ["O", 0.4434, 0.0968, 0.724], ["O", 0.7618, 0.1715, 0.9015]]}, "structure_after_r2scan": {"lattice_angstrom": [[9.228, 5.328, 0.0], [-9.228, 5.328, 0.0], [0.0, 0.0, 43.303]], "sites_fractional": [["Si", 0.9941, 0.4965, 0.6323], ["Si", 0.1637, 0.8287, 0.6311], ["Si", 0.994, 0.9994, 0.6323], ["Si", 0.1626, 0.335, 0.6334], ["Si", 0.3229, 0.6602, 0.6336], ["Si", 0.3252, 0.1621, 0.631], ["Si", 0.4981, 0.5032, 0.6343], ["Si", 0.6628, 0.8298, 0.6328], ["Si", 0.4949, 0.9993, 0.6324], ["Si", 0.6646, 0.3297, 0.6332], ["Si", 0.8269, 0.6619, 0.634], ["Si", 0.8255, 0.1616, 0.6329], ["C", 0.1605, 0.6621, 0.6173], ["C", 0.3296, 0.9984, 0.6171], ["C", 0.1618, 0.1669, 0.6181], ["C", 0.3306, 0.4987, 0.6187], ["C", 0.4939, 0.83, 0.6201], ["C", 0.4963, 0.3321, 0.6205], ["C", 0.6637, 0.6654, 0.6181], ["C", 0.8277, 0.9972, 0.6179], ["C", 0.662, 0.1639, 0.618], ["C", 0.8287, 0.497, 0.6182], ["C", 0.9958, 0.8314, 0.6195], ["C", 0.9941, 0.3295, 0.6188], ["Si", 0.1655, 0.6654, 0.5744], ["Si", 0.333, 0.9999, 0.5741], ["Si", 0.1657, 0.1671, 0.5746], ["Si", 0.333, 0.4998, 0.5751], ["Si", 0.4987, 0.8324, 0.5754], ["Si", 0.4996, 0.3335, 0.5754], ["Si", 0.6662, 0.6664, 0.5749], ["Si", 0.8322, 0.9994, 0.5746], ["Si", 0.6661, 0.1663, 0.5746], ["Si", 0.8326, 0.4995, 0.5748], ["Si", 0.9988, 0.8327, 0.5752], ["Si", 0.9989, 0.3324, 0.575], ["C", 0.1667, 0.5, 0.5603], ["C", 0.3333, 0.8333, 0.5603], ["C", 0.1667, 1.0, 0.5603], ["C", 0.3333, 0.3333, 0.5603], ["C", 0.5, 0.6667, 0.5603], ["C", 0.5, 0.1667, 0.5603], ["C", 0.6667, 0.5, 0.5603], ["C", 0.8333, 0.8333, 0.5603], ["C", 0.6667, 1.0, 0.5603], ["C", 0.8333, 0.3333, 0.5603], ["C", 0.0, 0.6667, 0.5603], ["C", 0.0, 0.1667, 0.5603], ["Si", 0.1667, 0.5, 0.5166], ["Si", 0.3333, 0.8333, 0.5166], ["Si", 0.1667, 1.0, 0.5166], ["Si", 0.3333, 0.3333, 0.5166], ["Si", 0.5, 0.6667, 0.5166], ["Si", 0.5, 0.1667, 0.5166], ["Si", 0.6667, 0.5, 0.5166], ["Si", 0.8333, 0.8333, 0.5166], ["Si", 0.6667, 1.0, 0.5166], ["Si", 0.8333, 0.3333, 0.5166], ["Si", 0.0, 0.6667, 0.5166], ["Si", 0.0, 0.1667, 0.5166], ["C", 0.1667, 0.6667, 0.502], ["C", 0.3333, 0.0, 0.502], ["C", 0.1667, 0.1667, 0.502], ["C", 0.3333, 0.5, 0.502], ["C", 0.5, 0.8333, 0.502], ["C", 0.5, 0.3333, 0.502], ["C", 0.6667, 0.6667, 0.502], ["C", 0.8333, 0.0, 0.502], ["C", 0.6667, 0.1667, 0.502], ["C", 0.8333, 0.5, 0.502], ["C", 0.0, 0.8333, 0.502], ["C", 0.0, 0.3333, 0.502], ["Si", 0.1667, 0.6667, 0.4584], ["Si", 0.3333, 0.0, 0.4584], ["Si", 0.1667, 0.1667, 0.4584], ["Si", 0.3333, 0.5, 0.4584], ["Si", 0.5, 0.8333, 0.4584], ["Si", 0.5, 0.3333, 0.4584], ["Si", 0.6667, 0.6667, 0.4584], ["Si", 0.8333, 0.0, 0.4584], ["Si", 0.6667, 0.1667, 0.4584], ["Si", 0.8333, 0.5, 0.4584], ["Si", 0.0, 0.8333, 0.4584], ["Si", 0.0, 0.3333, 0.4584], ["C", 1.0, 0.5, 0.444], ["C", 0.1667, 0.8333, 0.444], ["C", 0.0, 0.0, 0.444], ["C", 0.1667, 0.3333, 0.444], ["C", 0.3333, 0.6667, 0.444], ["C", 0.3333, 0.1667, 0.444], ["C", 0.5, 0.5, 0.444], ["C", 0.6667, 0.8333, 0.444], ["C", 0.5, 1.0, 0.444], ["C", 0.6667, 0.3333, 0.444], ["C", 0.8333, 0.6667, 0.444], ["C", 0.8333, 0.1667, 0.444], ["Si", 1.0, 0.5, 0.4003], ["Si", 0.1667, 0.8333, 0.4003], ["Si", 0.0, 0.0, 0.4003], ["Si", 0.1667, 0.3333, 0.4003], ["Si", 0.3333, 0.6667, 0.4003], ["Si", 0.3333, 0.1667, 0.4003], ["Si", 0.5, 0.5, 0.4003], ["Si", 0.6667, 0.8333, 0.4003], ["Si", 0.5, 1.0, 0.4003], ["Si", 0.6667, 0.3333, 0.4003], ["Si", 0.8333, 0.6667, 0.4003], ["Si", 0.8333, 0.1667, 0.4003], ["C", 0.1667, 0.6667, 0.3857], ["C", 0.3333, 0.0, 0.3857], ["C", 0.1667, 0.1667, 0.3857], ["C", 0.3333, 0.5, 0.3857], ["C", 0.5, 0.8333, 0.3857], ["C", 0.5, 0.3333, 0.3857], ["C", 0.6667, 0.6667, 0.3857], ["C", 0.8333, 0.0, 0.3857], ["C", 0.6667, 0.1667, 0.3857], ["C", 0.8333, 0.5, 0.3857], ["C", 0.0, 0.8333, 0.3857], ["C", 0.0, 0.3333, 0.3857], ["H", 0.1667, 0.6667, 0.361], ["H", 0.3333, 0.0, 0.361], ["H", 0.1667, 0.1667, 0.361], ["H", 0.3333, 0.5, 0.361], ["H", 0.5, 0.8333, 0.361], ["H", 0.5, 0.3333, 0.361], ["H", 0.6667, 0.6667, 0.361], ["H", 0.8333, 0.0, 0.361], ["H", 0.6667, 0.1667, 0.361], ["H", 0.8333, 0.5, 0.361], ["H", 0.0, 0.8333, 0.361], ["H", 0.0, 0.3333, 0.361], ["Si", 0.0089, 0.5037, 0.999], ["Si", 0.1679, 0.8312, 0.0002], ["Si", 0.0027, 0.0008, 0.0006], ["Si", 0.1704, 0.3352, 0.0005], ["Si", 0.3376, 0.6655, 0.0001], ["Si", 0.3362, 0.1665, 0.9997], ["Si", 0.5085, 0.5023, 0.9991], ["Si", 0.6718, 0.837, 0.0006], ["Si", 0.5036, 0.0008, 0.0005], ["Si", 0.6712, 0.3371, 0.999], ["Si", 0.8382, 0.6706, 0.0011], ["Si", 0.8391, 0.1742, 0.9996], ["C", 0.172, 0.6678, 0.0147], ["C", 0.3355, 0.9999, 0.0147], ["C", 0.1699, 0.1678, 0.0138], ["C", 0.3401, 0.5005, 0.0142], ["C", 0.5034, 0.8338, 0.014], ["C", 0.5031, 0.334, 0.0137], ["C", 0.6707, 0.6695, 0.0148], ["C", 0.8372, 0.0051, 0.0143], ["C", 0.6695, 0.1692, 0.0139], ["C", 0.8394, 0.503, 0.0139], ["C", 0.0038, 0.8351, 0.0151], ["C", 0.0053, 0.337, 0.0149], ["Si", 0.1672, 0.6664, 0.0581], ["Si", 0.3333, 0.9998, 0.0581], ["Si", 0.1671, 0.1668, 0.0579], ["Si", 0.3348, 0.4999, 0.0579], ["Si", 0.5003, 0.8331, 0.058], ["Si", 0.5004, 0.3333, 0.0577], ["Si", 0.6669, 0.6669, 0.0582], ["Si", 0.8339, 0.0012, 0.058], ["Si", 0.667, 0.1673, 0.0578], ["Si", 0.8346, 0.5004, 0.0578], ["Si", 0.0006, 0.8334, 0.0584], ["Si", 0.0008, 0.3342, 0.0581], ["C", 0.1667, 0.5, 0.0726], ["C", 0.3333, 0.8333, 0.0726], ["C", 0.1667, 1.0, 0.0726], ["C", 0.3333, 0.3333, 0.0726], ["C", 0.5, 0.6667, 0.0726], ["C", 0.5, 0.1667, 0.0726], ["C", 0.6667, 0.5, 0.0726], ["C", 0.8333, 0.8333, 0.0726], ["C", 0.6667, 1.0, 0.0726], ["C", 0.8333, 0.3333, 0.0726], ["C", 0.0, 0.6667, 0.0726], ["C", 0.0, 0.1667, 0.0726], ["Si", 0.1667, 0.5, 0.1163], ["Si", 0.3333, 0.8333, 0.1163], ["Si", 0.1667, 1.0, 0.1163], ["Si", 0.3333, 0.3333, 0.1163], ["Si", 0.5, 0.6667, 0.1163], ["Si", 0.5, 0.1667, 0.1163], ["Si", 0.6667, 0.5, 0.1163], ["Si", 0.8333, 0.8333, 0.1163], ["Si", 0.6667, 1.0, 0.1163], ["Si", 0.8333, 0.3333, 0.1163], ["Si", 0.0, 0.6667, 0.1163], ["Si", 0.0, 0.1667, 0.1163], ["C", 0.1667, 0.6667, 0.1309], ["C", 0.3333, 0.0, 0.1309], ["C", 0.1667, 0.1667, 0.1309], ["C", 0.3333, 0.5, 0.1309], ["C", 0.5, 0.8333, 0.1309], ["C", 0.5, 0.3333, 0.1309], ["C", 0.6667, 0.6667, 0.1309], ["C", 0.8333, 0.0, 0.1309], ["C", 0.6667, 0.1667, 0.1309], ["C", 0.8333, 0.5, 0.1309], ["C", 0.0, 0.8333, 0.1309], ["C", 0.0, 0.3333, 0.1309], ["Si", 0.1667, 0.6667, 0.1744], ["Si", 0.3333, 0.0, 0.1744], ["Si", 0.1667, 0.1667, 0.1744], ["Si", 0.3333, 0.5, 0.1744], ["Si", 0.5, 0.8333, 0.1744], ["Si", 0.5, 0.3333, 0.1744], ["Si", 0.6667, 0.6667, 0.1744], ["Si", 0.8333, 0.0, 0.1744], ["Si", 0.6667, 0.1667, 0.1744], ["Si", 0.8333, 0.5, 0.1744], ["Si", 0.0, 0.8333, 0.1744], ["Si", 0.0, 0.3333, 0.1744], ["C", 1.0, 0.5, 0.1888], ["C", 0.1667, 0.8333, 0.1888], ["C", 0.0, 0.0, 0.1888], ["C", 0.1667, 0.3333, 0.1888], ["C", 0.3333, 0.6667, 0.1888], ["C", 0.3333, 0.1667, 0.1888], ["C", 0.5, 0.5, 0.1888], ["C", 0.6667, 0.8333, 0.1888], ["C", 0.5, 1.0, 0.1888], ["C", 0.6667, 0.3333, 0.1888], ["C", 0.8333, 0.6667, 0.1888], ["C", 0.8333, 0.1667, 0.1888], ["Si", 1.0, 0.5, 0.2326], ["Si", 0.1667, 0.8333, 0.2326], ["Si", 0.0, 0.0, 0.2326], ["Si", 0.1667, 0.3333, 0.2326], ["Si", 0.3333, 0.6667, 0.2326], ["Si", 0.3333, 0.1667, 0.2326], ["Si", 0.5, 0.5, 0.2326], ["Si", 0.6667, 0.8333, 0.2326], ["Si", 0.5, 1.0, 0.2326], ["Si", 0.6667, 0.3333, 0.2326], ["Si", 0.8333, 0.6667, 0.2326], ["Si", 0.8333, 0.1667, 0.2326], ["C", 0.1667, 0.6667, 0.2471], ["C", 0.3333, 0.0, 0.2471], ["C", 0.1667, 0.1667, 0.2471], ["C", 0.3333, 0.5, 0.2471], ["C", 0.5, 0.8333, 0.2471], ["C", 0.5, 0.3333, 0.2471], ["C", 0.6667, 0.6667, 0.2471], ["C", 0.8333, 0.0, 0.2471], ["C", 0.6667, 0.1667, 0.2471], ["C", 0.8333, 0.5, 0.2471], ["C", 0.0, 0.8333, 0.2471], ["C", 0.0, 0.3333, 0.2471], ["H", 0.1667, 0.6667, 0.2719], ["H", 0.3333, 0.0, 0.2719], ["H", 0.1667, 0.1667, 0.2719], ["H", 0.3333, 0.5, 0.2719], ["H", 0.5, 0.8333, 0.2719], ["H", 0.5, 0.3333, 0.2719], ["H", 0.6667, 0.6667, 0.2719], ["H", 0.8333, 0.0, 0.2719], ["H", 0.6667, 0.1667, 0.2719], ["H", 0.8333, 0.5, 0.2719], ["H", 0.0, 0.8333, 0.2719], ["H", 0.0, 0.3333, 0.2719], ["O", 0.8144, 0.833, 0.7167], ["Ti", 0.2964, 0.3692, 0.8142], ["N", 0.1591, 0.3571, 0.8434], ["N", 0.6918, 0.3628, 0.9591], ["O", 0.932, 0.3044, 0.7838], ["O", 0.6738, 0.8297, 0.671], ["Ti", 0.9926, 0.9091, 0.7398], ["O", 0.9867, 0.0898, 0.7246], ["O", 0.5979, 0.1021, 0.8168], ["O", 0.5795, 0.4379, 0.8962], ["Ti", 0.0961, 0.0287, 0.8112], ["O", 0.4873, 0.0151, 0.6705], ["N", 0.8112, 0.6409, 0.6734], ["Ti", 0.3856, 0.3728, 0.8884], ["O", 0.8691, 0.9913, 0.9063], ["O", 0.8415, 0.1265, 0.8522], ["O", 0.7785, 0.4798, 0.7737], ["O", 0.2769, 0.5819, 0.7299], ["O", 0.989, 0.4905, 0.6705], ["Ti", 0.6562, 0.4957, 0.8501], ["Ti", 0.1545, 0.1837, 0.6931], ["O", 0.886, 0.7727, 0.7684], ["Ti", 0.835, 0.8679, 0.9396], ["Ti", 0.1381, 0.5067, 0.8669], ["Ti", 0.3481, 0.1541, 0.7514], ["O", 0.9813, 0.5731, 0.7242], ["O", 0.0439, 0.8302, 0.8995], ["Ti", 0.2108, 0.7309, 0.8002], ["O", 0.1857, 0.8322, 0.6684], ["N", 0.1691, 0.8254, 0.9602], ["O", 0.5904, 0.8375, 0.8129], ["O", 0.6844, 0.8425, 0.9625], ["O", 0.685, 0.023, 0.7205], ["Ti", 0.6105, 0.5212, 0.7669], ["O", 0.0821, 0.8341, 0.808], ["O", 0.2443, 0.58, 0.7991], ["O", 0.6862, 0.5167, 0.723], ["O", 0.3307, 0.6457, 0.9623], ["Ti", 0.8062, 0.9879, 0.6976], ["O", 0.1912, 0.7071, 0.8457], ["O", 0.0385, 0.3547, 0.9037], ["O", 0.3565, 0.8021, 0.7709], ["O", 0.335, 0.1504, 0.9618], ["O", 0.6819, 0.7234, 0.8581], ["Ti", 0.824, 0.4998, 0.696], ["Ti", 0.6476, 0.9953, 0.8377], ["O", 0.3247, 0.9849, 0.849], ["Ti", 0.6882, 0.5198, 0.9363], ["O", 0.9663, 0.4257, 0.8467], ["Ti", 0.9112, 0.4385, 0.7555], ["Ti", 0.3347, 0.9902, 0.9454], ["O", 0.8386, 0.6812, 0.9627], ["O", 0.0293, 0.601, 0.785], ["O", 0.1646, 0.9454, 0.72], ["O", 0.4921, 0.9951, 0.9626], ["Ti", 0.9732, 0.278, 0.8253], ["O", 0.031, 0.3521, 0.7307], ["Ti", 0.1942, 0.9967, 0.8774], ["Ti", 0.4393, 0.1331, 0.821], ["N", 0.0263, 0.5101, 0.9582], ["Ti", 0.3779, 0.6425, 0.7648], ["O", 0.5535, 0.6348, 0.742], ["Ti", 0.3071, 0.988, 0.6912], ["Ti", 0.1518, 0.4987, 0.6973], ["O", 0.8659, 0.6385, 0.8504], ["Ti", 0.0413, 0.2329, 0.7603], ["Ti", 0.0562, 0.6725, 0.929], ["O", 0.7686, 0.7107, 0.9113], ["O", 0.8658, 0.5226, 0.9156], ["O", 0.4516, 0.4585, 0.8485], ["N", 0.1903, 0.6458, 0.9042], ["O", 0.5101, 0.5258, 0.6719], ["O", 0.373, 0.6511, 0.8603], ["O", 0.2956, 0.1365, 0.6696], ["O", 0.6905, 0.5857, 0.8088], ["O", 0.325, 0.4721, 0.9084], ["Ti", 0.6468, 0.1567, 0.7024], ["O", 0.2641, 0.1744, 0.893], ["O", 0.2778, 0.2466, 0.7239], ["Ti", 0.8386, 0.3496, 0.9377], ["O", 0.318, 0.9464, 0.9041], ["O", 0.9813, 0.1134, 0.8023], ["N", 0.1605, 0.3411, 0.6738], ["O", 0.8017, 0.1407, 0.6709], ["O", 0.7617, 0.3112, 0.7257], ["Ti", 0.2033, 0.4977, 0.9379], ["N", 0.2757, 0.1835, 0.8221], ["O", 0.5404, 0.5079, 0.9613], ["O", 0.3716, 0.0555, 0.7834], ["O", 0.5888, 0.32, 0.8375], ["O", 0.2162, 0.3463, 0.7746], ["O", 0.2902, 0.6358, 0.6706], ["O", 0.0215, 0.9596, 0.8539], ["O", 0.4586, 0.5525, 0.7957], ["O", 0.6797, 0.3231, 0.6713], ["O", 0.1286, 0.054, 0.767], ["Ti", 0.3326, 0.8054, 0.8752], ["O", 0.5335, 0.9247, 0.8705], ["Ti", 0.9006, 0.6625, 0.8001], ["Ti", 0.5202, 0.6707, 0.835], ["Ti", 0.8741, 0.7874, 0.8744], ["O", 0.1718, 0.3463, 0.9627], ["O", 0.992, 0.9863, 0.963], ["O", 0.9905, 0.0187, 0.67], ["O", 0.4764, 0.3311, 0.7684], ["Ti", 0.8881, 0.1688, 0.8948], ["Ti", 0.6514, 0.6434, 0.7005], ["O", 0.8446, 0.2031, 0.9625], ["O", 0.4575, 0.113, 0.7211], ["O", 0.7511, 0.2003, 0.9065]]}, "definitions": "The barrier for holes is the channel's valence edge less the insulator's, and that for electrons is the insulator's conduction edge less the channel's. By our own rule, the glass's valence edge passes over one filled level for every 20 anions, which in oxides usually puts it 0.2 to 0.7 eV under the highest, and with nitrogen can put it further. Its conduction edge passes over up to as many empty levels that are spread over fewer than ten atoms.", "run_times": ["r²SCAN and HSE06 on the channel's crystal (8 atoms): 8 s on 16 vCPUs (Intel Xeon).", "melt, quench and vibrations of the glass with PET-MAD, 6 runs (105 atoms): 2,280 to 2,873 s each on 4 vCPUs (AMD EPYC).", "r²SCAN relaxation of the glass in the DFT code, 6 runs (105 atoms): 161 to 489 s each on 16 vCPUs (AMD EPYC).", "levels of the glass in the DFT code, once with HSE06 and twice with dielectric-dependent PBE0, 6 runs (105 atoms): 326 to 529 s each on 16 vCPUs (AMD EPYC, Intel Xeon).", "melt and quench of the insulator on the channel with PET-MAD, 10 runs (278 atoms): 992 to 1,793 s each on 16 vCPUs (AMD EPYC, Intel Xeon).", "r²SCAN relaxation of the stack in the DFT code, 10 runs (374 atoms): 241 to 903 s each on 16 vCPUs (AMD EPYC, Intel Xeon)."]}